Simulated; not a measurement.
{"material": "amorphous SiO₂/largely crystalline HfO₂ with an oxide layer of 75% Yb and 25% Ba", "family": "dipole layers between amorphous silica and largely crystalline hafnia", "design": {"dopant": "Ba", "codopant": "Yb", "share": 75}, "added_cations_1e14_per_cm2": {"Ba": 1.81, "Yb": 5.44}, "method": "Learned potentials made this structure. NEP89 quenched the two films, and PET-MAD relaxed them, and then, with every mass set to 25 u, melted the middle of the stack at 5000 K, held it at 3200 K for 4.5 ps, cooled it to 1400 K in 9 ps and then to 100 K, and relaxed it. r²SCAN in VASP at 420 eV (PAW, Γ point, dipole correction) then relaxed it for up to 12 steps, towards 0.12 eV/Å. Atoms tagged 0 stayed where the potentials put them, and those tagged 2 moved as one body. A threshold shift is the vacuum step of a blank, which is the same stack with a layer of HfO₂, less this stack's. The learned potential is poor for open 4f shells, so it melted Lu in place of Yb, and only the DFT relaxation tells the two apart. There Yb is trivalent, with its 4f electrons held in the core, so their levels are left out of the gap. Our DFT code has no PAW file of Eu, Gd or Yb with 4f in the core, so VASP calculated these cells. The undoped ones are our DFT code's.", "check_against_measurements": "This method missed its check: for six elements, differences between mean shifts were 0.32 V off, where 0.25 was allowed and predicting no change gives 0.44. That supports a large change's direction, and not its size. The other quantities are unchecked. No measured shift was compared for Ba. No measured shift was compared for Yb.", "limits": "There is no silicon channel, gate metal or fixed charge, and the layer was put at the interface by hand. The potentials have no explicit long-range electrostatics. PET-MAD's energies favour large dipoles more than r²SCAN's do, so it probably exaggerates differences between layers. The slab's free faces can set its gap. The melt's height is fixed by an assumed volume for each oxide, which the added thickness mostly repeats.", "note": "This is one small glass. Its step scatters from glass to glass by 0.6 to 1.2 V, depending on the layer, so only the mean of many is a prediction. A state's shares are of its weight inside VASP's PAW spheres, and another division would give other shares.", "zero_of_the_shifts": "The blank only adds HfO₂ to HfO₂, which should shift nothing, yet its vacuum step lies 0.26 ± 0.05 V from that of the stack with no layer, for an unknown cause. So the zero of these shifts is unsure by about that much, and those from the blank were mostly more negative than the measured ones.", "threshold_shift_of_all_cells_V": {"mean": -0.688, "standard_error": 0.084, "cells": 128, "mean_from_the_stack_with_no_layer": -0.423}, "r2SCAN": {"vacuum_step_hafnia_less_silica_eV": -1.054, "slab_gap_eV": 4.352, "highest_filled_state_shares": {"O": 0.95, "Si": 0.0, "Hf": 0.05, "Ba": 0.0, "Yb": 0.0}, "lowest_empty_state_shares": {"O": 0.21, "Si": 0.01, "Hf": 0.64, "Ba": 0.01, "Yb": 0.13}, "threshold_shift_V": -0.591, "largest_force_left_eV_per_angstrom": 0.127, "dopants": {"Ba": {"effective_coordination_number": 6.25, "oxygen_bond_angstrom": 2.78, "share_of_its_oxygens_on_Si": 0.15, "share_of_its_oxygens_on_Hf": 0.85}, "Yb": {"effective_coordination_number": 5.36, "oxygen_bond_angstrom": 2.206, "share_of_its_oxygens_on_Si": 0.46, "share_of_its_oxygens_on_Hf": 0.65}}, "Si_O_Si_bridges": 44, "oxygens_on_one_Si": 9, "O_O_bonds": 0}, "structure_from_the_learned_potentials": {"cell_angstrom": [10.5, 10.5, 29.0], "elements": "O Si Si O O Si Si O O Si O O Si O O O O O Si O O O O O O O O O Si O O Si O O O Si Si O O O Si O O O Si O O Si O O Si Si Si O Si O O O O Si O O Si Si Si O Si Si O O O O O O Hf O Hf Hf O O O O Hf Hf O Hf O O O O O O Hf Hf O O Hf Hf O O Hf O O Hf Hf O O O O Hf Hf O O Hf O O Hf O O O O O Hf O O Hf O Hf O Hf O O O O Hf O O O Hf O O O O Hf O O O Ba Yb Yb O Ba O O O Yb O Yb O O O Yb Yb", "tags": "0111010000010110100011110101010100000000111101111010001110010101110110011122112221212211122212112211221222211112112111221212121112222212112211211111111111111111111", "positions_angstrom": [[0.079, 10.281, 7.709], [8.933, 1.814, 11.212], [7.792, 5.686, 10.629], [1.448, 4.297, 12.57], [1.404, 2.57, 7.505], [7.175, 3.341, 9.098], [5.028, 10.358, 7.074], [2.867, 2.865, 5.395], [10.083, 4.404, 7.729], [9.795, 4.608, 6.118], [2.537, 8.238, 8.478], [8.36, 2.539, 9.822], [1.362, 2.436, 5.884], [10.229, 9.638, 14.158], [3.83, 10.492, 10.877], [9.0, 10.304, 5.55], [7.371, 7.22, 10.412], [5.268, 10.115, 8.653], [1.043, 3.939, 8.305], [8.203, 4.44, 5.766], [8.48, 9.234, 9.193], [6.511, 5.048, 11.476], [7.646, 2.815, 12.17], [1.352, 9.964, 12.044], [4.459, 1.349, 6.77], [5.75, 9.355, 18.395], [0.972, 0.906, 5.494], [4.386, 8.026, 10.334], [0.024, 10.211, 6.072], [1.05, 3.763, 9.895], [4.045, 9.175, 6.541], [6.212, 3.399, 11.649], [6.815, 3.069, 7.549], [0.403, 8.743, 5.55], [2.076, 5.134, 7.91], [9.358, 0.05, 8.762], [3.682, 5.298, 8.132], [0.218, 3.483, 5.357], [10.279, 6.094, 5.668], [7.656, 1.917, 5.431], [3.498, 6.683, 10.643], [0.436, 7.635, 12.735], [9.07, 5.472, 11.552], [5.128, 3.485, 12.82], [0.621, 7.326, 6.291], [4.054, 5.471, 9.699], [3.15, 0.549, 13.401], [4.954, 9.551, 10.168], [6.436, 9.574, 10.897], [2.228, 7.192, 6.08], [8.924, 0.132, 13.92], [4.264, 2.882, 6.241], [7.805, 0.562, 6.295], [8.265, 0.832, 7.84], [2.651, 0.515, 11.873], [5.904, 2.968, 10.106], [7.608, 4.914, 9.212], [6.435, 10.212, 6.291], [4.238, 3.925, 7.499], [0.18, 8.85, 11.691], [4.31, 6.599, 7.379], [0.38, 8.688, 10.099], [3.308, 7.849, 7.089], [1.128, 3.232, 11.426], [1.186, 7.69, 9.151], [9.802, 0.736, 10.164], [7.058, 3.302, 5.979], [7.817, 8.752, 10.57], [3.62, 6.342, 12.214], [5.545, 3.432, 5.362], [0.199, 7.421, 7.875], [10.114, 2.772, 11.886], [3.554, 8.237, 17.501], [2.119, 1.947, 11.376], [4.082, 3.91, 22.117], [0.2, 3.913, 23.592], [7.235, 9.46, 19.79], [0.319, 6.117, 16.9], [5.497, 5.665, 21.634], [2.968, 5.66, 21.829], [2.642, 0.409, 23.64], [6.875, 7.466, 19.902], [6.745, 2.159, 23.218], [8.2, 5.838, 19.395], [8.219, 5.66, 21.83], [6.746, 9.158, 23.218], [3.996, 1.711, 17.761], [6.598, 5.691, 18.223], [7.775, 9.502, 14.272], [7.891, 7.408, 23.641], [5.451, 3.913, 23.589], [5.495, 2.163, 21.632], [3.342, 10.155, 18.036], [1.497, 9.157, 23.219], [9.262, 0.295, 20.031], [8.886, 3.968, 20.022], [1.496, 5.659, 23.22], [4.083, 7.41, 22.119], [6.607, 0.88, 16.122], [0.492, 7.91, 17.584], [1.496, 2.159, 23.218], [0.2, 0.413, 23.591], [1.273, 5.164, 18.467], [9.334, 3.91, 22.118], [9.332, 7.411, 22.118], [0.2, 7.414, 23.594], [0.246, 2.164, 21.634], [5.811, 7.545, 16.433], [9.472, 7.414, 19.968], [8.987, 7.652, 14.007], [2.939, 5.52, 19.452], [2.969, 9.159, 21.83], [3.872, 7.229, 20.001], [5.321, 7.314, 18.533], [7.892, 0.408, 23.64], [9.055, 5.479, 17.597], [7.979, 2.25, 16.348], [3.855, 3.77, 19.934], [2.641, 7.407, 23.642], [2.968, 2.162, 21.828], [2.723, 0.078, 16.189], [8.218, 9.16, 21.829], [10.338, 9.064, 19.077], [2.642, 3.909, 23.643], [9.375, 2.035, 17.813], [9.332, 0.411, 22.116], [1.492, 10.209, 18.828], [5.085, 2.11, 19.332], [3.99, 0.524, 19.966], [4.081, 0.41, 22.117], [5.45, 0.414, 23.59], [0.247, 5.664, 21.635], [8.218, 2.161, 21.828], [5.45, 7.413, 23.593], [3.73, 6.787, 16.042], [0.247, 9.163, 21.634], [4.947, 5.402, 15.185], [10.122, 5.904, 14.583], [6.747, 5.659, 23.219], [5.497, 9.163, 21.635], [6.811, 2.78, 18.236], [1.994, 5.723, 15.76], [7.892, 3.909, 23.642], [8.293, 2.119, 19.454], [1.883, 6.721, 10.288], [8.482, 9.323, 18.175], [2.916, 7.837, 14.508], [4.385, 2.064, 15.166], [1.924, 9.691, 14.516], [7.142, 9.276, 16.415], [9.086, 1.397, 14.909], [1.348, 2.274, 19.218], [8.982, 8.746, 11.778], [8.565, 7.592, 15.913], [4.007, 5.732, 17.854], [7.223, 5.833, 16.125], [8.754, 0.664, 12.4], [8.999, 4.331, 13.349], [7.794, 3.898, 15.234], [7.46, 6.323, 13.77], [6.712, 0.884, 19.863], [5.383, 5.65, 13.203], [1.683, 6.124, 13.576]]}, "structure_after_r2SCAN": {"cell_angstrom": [10.5, 10.5, 29.0], "elements": "O Si Si O O Si Si O O Si O O Si O O O O O Si O O O O O O O O O Si O O Si O O O Si Si O O O Si O O O Si O O Si O O Si Si Si O Si O O O O Si O O Si Si Si O Si Si O O O O O O Hf O Hf Hf O O O O Hf Hf O Hf O O O O O O Hf Hf O O Hf Hf O O Hf O O Hf Hf O O O O Hf Hf O O Hf O O Hf O O O O O Hf O O Hf O Hf O Hf O O O O Hf O O O Hf O O O O Hf O O O Ba Yb Yb O Ba O O O Yb O Yb O O O Yb Yb", "tags": "0111010000010110100011110101010100000000111101111010001110010101110110011122112221212211122212112211221222211112112111221212121112222212112211211111111111111111111", "positions_angstrom": [[0.079, 10.281, 7.709], [8.903, 1.878, 11.137], [7.749, 5.756, 10.583], [1.272, 4.381, 12.601], [1.404, 2.57, 7.505], [7.157, 3.391, 9.08], [5.028, 10.358, 7.074], [2.867, 2.865, 5.395], [10.083, 4.404, 7.729], [9.795, 4.608, 6.118], [2.537, 8.238, 8.478], [8.363, 2.587, 9.757], [1.362, 2.436, 5.884], [10.115, 9.852, 14.05], [3.78, 10.552, 10.812], [9.0, 10.304, 5.55], [7.332, 7.282, 10.347], [5.268, 10.115, 8.653], [1.043, 3.939, 8.305], [8.203, 4.44, 5.766], [8.45, 9.26, 9.176], [6.459, 5.14, 11.422], [7.657, 2.972, 12.111], [1.284, 10.125, 11.974], [4.459, 1.349, 6.77], [5.559, 9.621, 18.205], [0.972, 0.906, 5.494], [4.339, 8.057, 10.36], [0.024, 10.211, 6.072], [1.026, 3.803, 9.896], [4.045, 9.175, 6.541], [6.193, 3.493, 11.623], [6.815, 3.069, 7.549], [0.403, 8.743, 5.55], [2.076, 5.134, 7.91], [9.358, 0.05, 8.762], [3.682, 5.298, 8.132], [0.218, 3.483, 5.357], [10.279, 6.094, 5.668], [7.656, 1.917, 5.431], [3.449, 6.708, 10.632], [0.388, 7.817, 12.726], [9.03, 5.537, 11.507], [5.105, 3.58, 12.783], [0.621, 7.326, 6.291], [4.024, 5.495, 9.701], [3.14, 0.59, 13.344], [4.91, 9.58, 10.161], [6.381, 9.612, 10.902], [2.228, 7.192, 6.08], [8.795, 0.313, 13.804], [4.264, 2.882, 6.241], [7.805, 0.562, 6.295], [8.265, 0.832, 7.84], [2.635, 0.603, 11.824], [5.894, 3.016, 10.089], [7.579, 4.966, 9.173], [6.435, 10.212, 6.291], [4.238, 3.925, 7.499], [0.122, 8.994, 11.649], [4.31, 6.599, 7.379], [0.366, 8.75, 10.072], [3.308, 7.849, 7.089], [1.092, 3.298, 11.429], [1.167, 7.726, 9.149], [9.811, 0.779, 10.133], [7.058, 3.302, 5.979], [7.758, 8.809, 10.544], [3.534, 6.344, 12.197], [5.545, 3.432, 5.362], [0.199, 7.421, 7.875], [10.098, 2.768, 11.862], [3.398, 8.485, 17.303], [2.158, 2.079, 11.397], [3.885, 4.217, 21.884], [0.003, 4.22, 23.359], [7.044, 9.762, 19.588], [0.136, 6.382, 16.717], [5.301, 5.972, 21.401], [2.771, 5.967, 21.596], [2.445, 0.716, 23.407], [6.722, 7.776, 19.709], [6.549, 2.466, 22.985], [8.044, 6.129, 19.225], [8.022, 5.967, 21.596], [6.55, 9.465, 22.985], [3.812, 1.965, 17.583], [6.443, 5.95, 18.095], [7.665, 9.68, 14.169], [7.694, 7.715, 23.408], [5.254, 4.22, 23.356], [5.298, 2.47, 21.399], [3.185, 10.392, 17.878], [1.3, 9.464, 22.986], [9.068, 0.597, 19.81], [8.685, 4.249, 19.81], [1.3, 5.966, 22.987], [3.886, 7.717, 21.886], [6.465, 1.09, 15.917], [0.318, 8.182, 17.378], [1.3, 2.466, 22.984], [0.004, 0.72, 23.358], [1.097, 5.454, 18.291], [9.137, 4.217, 21.884], [9.136, 7.718, 21.885], [0.003, 7.721, 23.361], [0.049, 2.47, 21.401], [5.663, 7.747, 16.293], [9.296, 7.729, 19.755], [8.87, 7.823, 13.919], [2.742, 5.816, 19.28], [2.772, 9.466, 21.596], [3.68, 7.539, 19.798], [5.163, 7.574, 18.385], [7.695, 0.715, 23.407], [8.904, 5.728, 17.453], [7.808, 2.472, 16.151], [3.657, 4.06, 19.727], [2.444, 7.714, 23.409], [2.771, 2.468, 21.595], [2.53, 0.318, 16.061], [8.021, 9.467, 21.596], [10.152, 9.355, 18.849], [2.446, 4.216, 23.41], [9.194, 2.301, 17.603], [9.135, 0.718, 21.883], [1.323, 10.462, 18.643], [4.904, 2.404, 19.126], [3.81, 0.82, 19.763], [3.885, 0.717, 21.884], [5.253, 0.721, 23.357], [0.051, 5.971, 21.402], [8.022, 2.468, 21.595], [5.253, 7.72, 23.36], [3.625, 6.986, 15.92], [0.05, 9.47, 21.4], [4.847, 5.557, 15.12], [10.004, 6.078, 14.506], [6.55, 5.966, 22.986], [5.3, 9.47, 21.402], [6.631, 3.034, 17.994], [1.866, 5.944, 15.653], [7.696, 4.216, 23.409], [8.102, 2.407, 19.235], [1.833, 6.749, 10.291], [8.294, 9.624, 17.969], [2.84, 7.984, 14.356], [4.212, 2.286, 15.031], [1.809, 9.814, 14.425], [6.967, 9.484, 16.252], [8.944, 1.656, 14.698], [1.186, 2.545, 18.973], [8.929, 8.827, 11.732], [8.439, 7.792, 15.814], [3.857, 5.997, 17.728], [7.097, 6.042, 16.011], [8.564, 0.732, 12.257], [9.07, 4.372, 13.272], [7.699, 4.132, 15.064], [7.315, 6.61, 13.667], [6.521, 1.179, 19.645], [5.355, 5.773, 13.158], [1.604, 6.276, 13.503]]}, "run_times": ["melt and quench of 2 cells with the learned potential PET-MAD, 64 runs (163 atoms): 3,443 to 9,035 s each on 4 vCPUs (AMD EPYC, Intel Xeon).", "r²SCAN relaxation in VASP, 128 runs (163 atoms): 1,469 to 5,126 s each on 16 vCPUs (AMD EPYC, Intel Xeon).", "HSE06 single point in VASP, 4 runs (163 atoms): 1,320 to 2,649 s each on 16 vCPUs (AMD EPYC, Intel Xeon)."]}